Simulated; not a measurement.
{"formula": "CuV2O6", "space_group": "C2/c", "property": "electric field gradients and quadrupole couplings", "method": {"name": "r²SCAN+U (U = 3 eV on Cu and 1 eV on V)", "program": "dft", "known_error": "In our tests on 74 crystals, none a known magnet or with a U, 83 quadrupole couplings lay typically 10% from the measured ones, but small ones can be far off, and in four salts with nearly degenerate d orbitals Fe's Mössbauer splittings were mostly 1.6 to 3 times too large."}, "notes": ["The gradients are for atoms at rest. Vzz is the tensor's principal value of largest size. A coupling is the size of eQVzz/h, for the isotope's tabulated quadrupole moment Q (Stone, IAEA, INDC(NDS)-0833, 2021). A site's number counts its element's sites in the structure's order.", "The gradients are those of the magnetic state, whose order, uneven filling of the orbitals or slight distortion can give a site a gradient or an asymmetry that the structure's symmetry forbids. Where it makes a site's atoms differ, the largest is given. An NQR line leaves out the hyperfine field of that order, which would split it.", "The remaining notes are on the crystal's structure and ground state.", "In our tests on ten oxides and oxychlorides of divalent Cu, the gap in r²SCAN with a U missed measured ones by 0.4 eV on average, and was from 1.0 too narrow to 0.4 too wide.", "r²SCAN+U can choose the wrong magnetic order, or give one to a crystal that really has none."], "caution": "Some of these results are doubtful; see the notes after them.", "structure": {"cell": {"a": 9.692, "b": 8.643, "c": 5.917, "beta": 107.51}, "sites": [["Cu", "4e", 0, 0.0791, 0.25], ["V", "8f", 0.1991, 0.4096, 0.2299], ["O", "8f", 0.1203, 0.0847, 0.6781], ["O", "8f", 0.1371, 0.4888, 0.9407], ["O", "8f", 0.1439, 0.2283, 0.225]], "relaxed_in": "r²SCAN+U (U = 3 eV on Cu and 1 eV on V)", "starting_structure": "a calculated one from the Alexandria database"}, "values": {"sites": {"Cu": {"Vzz_1e21_V_per_m2": -17.9, "asymmetry": 0.05, "Vzz_axis": "at 86° to its shortest bond (to O)", "isotope": "63Cu", "quadrupole_coupling_size_MHz": 95.4, "highest_NQR_line_MHz": 47.7}, "V": {"Vzz_1e21_V_per_m2": 2.88, "asymmetry": 0.99, "isotope": "51V", "quadrupole_coupling_size_MHz": 3.63, "highest_NQR_line_MHz": 0.695}, "O1": {"Vzz_1e21_V_per_m2": -4.44, "asymmetry": 0.73, "isotope": "17O", "quadrupole_coupling_size_MHz": 2.75, "highest_NQR_line_MHz": 0.761}, "O2": {"Vzz_1e21_V_per_m2": 3.95, "asymmetry": 0.08, "isotope": "17O", "quadrupole_coupling_size_MHz": 2.45, "highest_NQR_line_MHz": 0.733}, "O3": {"Vzz_1e21_V_per_m2": 4.55, "asymmetry": 0.53, "isotope": "17O", "quadrupole_coupling_size_MHz": 2.82, "highest_NQR_line_MHz": 0.805}}}, "ground_state": {"method": "r²SCAN+U", "program": "dft", "energy_above_hull_meV_per_atom": 7, "magnetic_order": "antiferromagnetic", "kind_of_order_is_decided_in_this_method": false}, "notes_on_the_results": {"notes": ["By Löwdin's projections, Cu's d orbitals hold 9.20 electrons, and dxy + dx²−y² − (dxz + dyz)/2 − dz² is −0.69, with z along the axis of Vzz. These counts move charge from anions to cations, so they compare only between sites with like neighbours, and to about 0.03 electron. A positive imbalance makes Vzz more positive, but uneven p orbitals, which aren't counted, often outweigh it.", "Where the asymmetry is near 1, Vzz's sign and axis say little.", "The remaining notes are on the crystal's structure and ground state.", "The crystal lies 7 meV per atom above another structure of this formula, one from the Materials Project in space group P-1.", "The magnetic order is undecided, since the lowest states are too close to rank with confidence.", "The gap depends on the order: in r²SCAN+U and on the same k-points, another state, with a net moment of 1.0 μB per formula unit, has a gap that is 0.12 eV narrower.", "The electrons with a U may settle in several states, and this is the lowest that a search found in this cell."]}, "run_times": {"this_property": ["r²SCAN+U single point with electric field gradients (18 atoms, 180 k-points, spin-polarised): 44 s on 16 vCPUs (AMD EPYC).", "r²SCAN+U single point (18 atoms, 180 k-points, spin-polarised): 58 s on 16 vCPUs (AMD EPYC).", "Together these used 27 vCPU-minutes."]}}